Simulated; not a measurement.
{"formula": "ScMn2Al", "space_group": "P4mm", "property": "magnetic ground state among collinear orders", "method": {"name": "r²SCAN", "program": "dft", "known_error": "On metals of V to Ni other than oxides and halides in our tests, it told rightly whether a magnet has a net moment or is an antiferromagnet in 82 of 96, made strong magnets' net moments 14% too large on average, and gave moments to 13 of 22 that have no magnetic order. Its competing phases and elements may have used any of our builds. Put on one zero, their energies agreed within 0.13 meV per atom in nine of ten, but about one magnetic run in fifty ended in another state."}, "notes": ["The moments are spins alone, and a site's is that within a sphere whose radius is about 0.4 of its atom's shortest bond.", "A label such as Mn1 counts that element's sites, in the structure's order.", "Plain r²SCAN's moments in the antiferromagnetic metals that we tested were about right where the measured ones are large, but 1 to 2 μB too high where those are about 2 μB or less. Plain r²SCAN also gives moments, small or large, to many metals that have no magnetic order.", "r²SCAN's large moments on Mn made several metals' volumes over 5% too large in our tests."], "caution": "Some of these results are doubtful; see the notes after them.", "values": {"magnetic_order": "antiferromagnetic", "kind_of_order_is_decided_in_this_method": true, "net_moment_μB_per_formula_unit": 0.0, "site_moments_μB": {"Sc": [0.46, -0.46], "Mn1": [3.63, -3.63], "Mn2": [3.42, -3.42], "Al": [0.04, -0.04]}, "list_of_orders": [{"order": "the ground state's order (spins opposed in all of the Mn1–Mn2 pairs at 2.62 Å, none at 6.03 Å and all of the Mn1–Mn1 pairs at 7.08 Å)", "energy_meV_per_magnetic_atom": -35}, {"order": "spins opposed in all of the Mn1–Mn2 pairs at 2.62 Å, all at 6.03 Å and none of the Mn1–Mn1 pairs at 7.08 Å", "energy_meV_per_magnetic_atom": 0}, {"order": "spins opposed in half of the Mn1–Mn2 pairs at 2.62 Å, half at 6.03 Å and all of the Mn1–Mn1 pairs at 7.08 Å", "energy_meV_per_magnetic_atom": 99}]}, "structure": {"cell": {"a": 3.063, "c": 7.1}, "sites": [["Sc", "1a", 0, 0, 0], ["Mn", "1a", 0, 0, 0.4737], ["Mn", "1b", 0.5, 0.5, 0.2713], ["Al", "1b", 0.5, 0.5, 0.6997]], "relaxed_in": "r²SCAN", "starting_structure": "a calculated one from the Alexandria database"}, "ground_state": {"method": "r²SCAN", "program": "dft", "energy_above_hull_meV_per_atom": 81}, "notes_on_the_results": {"notes": ["By their coarse meshes of k-points, the list's energies can be several meV off.", "Spins are opposed in all of the Mn1–Mn2 pairs at 2.60 Å and in none of the Mn1–Mn1 pairs at 3.06 Å. The spins form (001) layers 1.4 to 5.7 Å apart, two up and two down.", "This is the lowest state found from 17 collinear starts. The list's distances and energies, per Mn, are from rougher runs with fewer k-points, on the structure relaxed from parallel spins. With the two compared states relaxed and with the full k-points, this state lies 37 meV per Mn below the state that parallel spins led to. Some spins of a parallel start turned over by themselves, so there is no relaxed parallel state to compare with. The list leaves out further states, from +110 up."]}}